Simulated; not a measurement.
{"material": "amorphous Nb₂O₅ on 4H-SiC", "family": "amorphous insulators on GaN and silicon carbide", "design": {"channel": "4H-SiC", "host": "Nb", "guest": null, "share": 0.4, "nitrogen": 0}, "what": "one cell of amorphous Nb₂O₅", "formula": "Nb28O70", "method": "Quenched from the melt with the learned potential PET-MAD, which also gave the vibrations, and relaxed with its cell in r²SCAN (our DFT code). The gap with vibrations is from one snapshot, so its difference from the gap at rest is noisy. A gap is at Γ. It passes over one filled level for every 20 anions, and up to as many empty ones that are spread over fewer than ten atoms. The number of empty levels that are passed over is 0 in r²SCAN, 0 in HSE06, and in dielectric-dependent PBE0 0 at rest and 1 in the snapshot. So those four gaps may not all end on the same level. With no empty level passed over in each, and the same filled ones, the gaps would be 3.43, 4.44, 5.16 and 4.56 eV. Our DFT code is version 0.2.0, and VASP is version 6.6.1, in our patched build r10. PET-MAD gives forces in two ways, as the gradient of its energy and by a quicker direct prediction, which needn't agree with it. This cell was quenched with the gradient, and the glasses in the method's own check against measurements with the direct forces. The optical permittivity is from r²SCAN in VASP.", "check_against_measurements": {"summary": "Barriers for holes were compared with 18 photoemission values from three groups, mostly of simple oxides on GaN. A change of insulator within one group's values was 0.63 eV off, against 1.03 eV for predicting no change, but among the metal oxides alone it was hardly better than predicting no change. Barriers for electrons failed the same check (1.6 eV off, no better than no change), and oxynitrides, the interface's own dipole and the other properties are unchecked.", "properties": {"barrier for holes": {"bar": "missed, with an error in a change of 0.63 eV, where 0.5 was allowed and predicting no change gives 1.03", "least_change_taken_as_resolved": "0.65 eV"}}, "failed": {"barrier for electrons": "an error in a change of 1.63 eV, against a bar of 0.50 and 1.60 for predicting no change"}}, "known_limit": "Against 12 measured cases on GaN and SiC, ten of this method's conduction edges were within about 0.8 eV, as often high as low. MgO's was about 3 eV too low, and that of an oxide of Al and Ti 1.5 eV too high. So a change in the barrier for electrons between insulators was no better than predicting none.", "caveats": ["By our own rule, a cell is partly crystallised if its cations' strongest Bragg peak is over half a perfect crystal's. Glassy ones have 0.15 to 0.4 of it, and some lie between.", "The hybrid's gaps of these glasses can miss those of real films by about 2 eV either way. Silica's is 9.9 eV against a measured 8.9 (Afanas'ev and Stesmans, 2000), and MgO's barriers on GaN are 2.3 eV for holes and 0.1 for electrons, against a measured 1.2 and 2.8 (Supardan and colleagues, 2019)."], "quench_ps": 13.8, "partly_crystallised": false, "density_g_cm3": 3.727, "optical_permittivity_zz": 4.065, "gap_ev": {"r2scan": 3.433, "hse06": 4.44, "dielectric_dependent_pbe0": 5.164, "dielectric_dependent_pbe0_with_vibrations": 4.813}, "cations": {"Nb": {"anions_around": 5.286, "median_bond_angstrom": 1.942}}, "largest_force_left_ev_angstrom": 0.04, "structure_from_learned_potential": {"lattice_angstrom": [[11.831, 0.0, 0.0], [0.0, 11.831, 0.0], [0.0, 0.0, 11.831]], "sites_fractional": [["O", 0.1431, 0.5871, 0.6917], ["O", 0.4027, 0.8505, 0.7212], ["O", 0.539, 0.8127, 0.9909], ["O", 0.9939, 0.7532, 0.7292], ["Nb", 0.4771, 0.6464, 0.5594], ["O", 0.5175, 0.7923, 0.2361], ["O", 0.7978, 0.3643, 0.1663], ["Nb", 0.6452, 0.1271, 0.0648], ["Nb", 0.5281, 0.1397, 0.5424], ["O", 0.1697, 0.2067, 0.6213], ["O", 0.3276, 0.155, 0.2106], ["Nb", 0.8477, 0.7367, 0.3178], ["O", 0.3951, 0.588, 0.2157], ["O", 0.9596, 0.9869, 0.0525], ["O", 0.5689, 0.6119, 0.0848], ["Nb", 0.5436, 0.6293, 0.2519], ["O", 0.4628, 0.1218, 0.4082], ["O", 0.6739, 0.2229, 0.5527], ["Nb", 0.3809, 0.2667, 0.3181], ["O", 0.8739, 0.3789, 0.5751], ["O", 0.6689, 0.9554, 0.133], ["O", 0.9588, 0.0598, 0.8402], ["Nb", 0.0215, 0.1287, 0.983], ["O", 0.1083, 0.505, 0.8918], ["Nb", 0.2865, 0.9024, 0.8116], ["Nb", 0.178, 0.3659, 0.9062], ["O", 0.756, 0.1488, 0.7626], ["O", 0.7117, 0.3857, 0.7362], ["Nb", 0.316, 0.0695, 0.077], ["O", 0.0444, 0.9788, 0.59], ["O", 0.6196, 0.0002, 0.5482], ["O", 0.2075, 0.6039, 0.3639], ["O", 0.8719, 0.5772, 0.3974], ["Nb", 0.5115, 0.8931, 0.117], ["Nb", 0.671, 0.3471, 0.2731], ["Nb", 0.1741, 0.5972, 0.5337], ["O", 0.5357, 0.5313, 0.6504], ["O", 0.3009, 0.4112, 0.9942], ["Nb", 0.0898, 0.6683, 0.8208], ["O", 0.0879, 0.2946, 0.0272], ["O", 0.9541, 0.6658, 0.2096], ["O", 0.7014, 0.7054, 0.3038], ["Nb", 0.2955, 0.3173, 0.6078], ["Nb", 0.9542, 0.3524, 0.1429], ["Nb", 0.8202, 0.9117, 0.0655], ["O", 0.5919, 0.2371, 0.9682], ["O", 0.5868, 0.6628, 0.8223], ["O", 0.0031, 0.687, 0.956], ["O", 0.8477, 0.9183, 0.672], ["O", 0.2595, 0.35, 0.7666], ["O", 0.4489, 0.051, 0.6552], ["O", 0.3545, 0.1972, 0.9749], ["O", 0.4822, 0.3346, 0.1425], ["O", 0.6705, 0.1912, 0.2037], ["O", 0.7619, 0.0574, 0.9787], ["Nb", 0.7819, 0.2655, 0.6558], ["Nb", 0.0667, 0.1212, 0.7001], ["O", 0.8595, 0.8634, 0.2203], ["O", 0.4452, 0.27, 0.6141], ["Nb", 0.2409, 0.5384, 0.2297], ["O", 0.0652, 0.4858, 0.4918], ["O", 0.3519, 0.9261, 0.1401], ["O", 0.4981, 0.0616, 0.0789], ["O", 0.7669, 0.7509, 0.0518], ["O", 0.5624, 0.7759, 0.5838], ["O", 0.1852, 0.643, 0.1153], ["O", 0.5025, 0.4292, 0.8781], ["O", 0.935, 0.1836, 0.6466], ["O", 0.095, 0.4665, 0.176], ["O", 0.1837, 0.0005, 0.7537], ["O", 0.09, 0.736, 0.5298], ["O", 0.7173, 0.5355, 0.918], ["O", 0.9176, 0.202, 0.0797], ["O", 0.8834, 0.8114, 0.4586], ["O", 0.9717, 0.3481, 0.3064], ["O", 0.8329, 0.8752, 0.9031], ["Nb", 0.8035, 0.992, 0.8015], ["Nb", 0.921, 0.4359, 0.4338], ["O", 0.508, 0.6083, 0.413], ["O", 0.2943, 0.3893, 0.262], ["O", 0.9331, 0.479, 0.0469], ["O", 0.3245, 0.6768, 0.5619], ["Nb", 0.5466, 0.9196, 0.6645], ["O", 0.1609, 0.0743, 0.042], ["Nb", 0.0296, 0.6014, 0.0909], ["Nb", 0.6533, 0.674, 0.9734], ["O", 0.6345, 0.4995, 0.2541], ["Nb", 0.9755, 0.8422, 0.5874], ["O", 0.2081, 0.7658, 0.8551], ["O", 0.5258, 0.3216, 0.357], ["O", 0.641, 0.9419, 0.7849], ["O", 0.7671, 0.3558, 0.3882], ["Nb", 0.6123, 0.5001, 0.797], ["O", 0.2932, 0.2617, 0.4455], ["O", 0.2866, 0.4621, 0.5565], ["O", 0.3475, 0.9741, 0.9296], ["Nb", 0.4463, 0.3242, 0.9972], ["O", 0.0972, 0.2109, 0.8414]]}, "structure_after_r2scan": {"lattice_angstrom": [[11.794, 0.029, -0.149], [0.029, 11.984, -0.262], [-0.149, -0.262, 11.74]], "sites_fractional": [["O", 0.1296, 0.5805, 0.6989], ["O", 0.392, 0.8722, 0.7058], ["O", 0.5173, 0.8056, 0.9866], ["O", 0.0109, 0.7693, 0.7338], ["Nb", 0.4796, 0.6468, 0.57], ["O", 0.5172, 0.799, 0.2355], ["O", 0.791, 0.383, 0.163], ["Nb", 0.6401, 0.1173, 0.057], ["Nb", 0.5324, 0.1427, 0.5544], ["O", 0.1848, 0.196, 0.6331], ["O", 0.3126, 0.1473, 0.2247], ["Nb", 0.8524, 0.7327, 0.3093], ["O", 0.3957, 0.5871, 0.2121], ["O", 0.9525, 0.0077, 0.0628], ["O", 0.5785, 0.6108, 0.0884], ["Nb", 0.5407, 0.6353, 0.2544], ["O", 0.4462, 0.1225, 0.4288], ["O", 0.6788, 0.2179, 0.5432], ["Nb", 0.3704, 0.2567, 0.3323], ["O", 0.8726, 0.3769, 0.571], ["O", 0.6672, 0.954, 0.1164], ["O", 0.9604, 0.0656, 0.8401], ["Nb", 0.0183, 0.1345, 0.9844], ["O", 0.1153, 0.5072, 0.9108], ["Nb", 0.2866, 0.9035, 0.8149], ["Nb", 0.1811, 0.3677, 0.9221], ["O", 0.7623, 0.1396, 0.7469], ["O", 0.7147, 0.3731, 0.7377], ["Nb", 0.3133, 0.0725, 0.0792], ["O", 0.0495, 0.9785, 0.587], ["O", 0.6107, 0.9944, 0.5471], ["O", 0.2195, 0.5863, 0.3729], ["O", 0.8674, 0.5783, 0.3929], ["Nb", 0.5028, 0.8921, 0.1166], ["Nb", 0.6646, 0.3523, 0.261], ["Nb", 0.1726, 0.5911, 0.5403], ["O", 0.5534, 0.5196, 0.628], ["O", 0.3081, 0.4135, 0.0094], ["Nb", 0.0944, 0.6755, 0.8241], ["O", 0.091, 0.2918, 0.0382], ["O", 0.9586, 0.659, 0.2047], ["O", 0.7044, 0.7084, 0.2943], ["Nb", 0.2987, 0.3177, 0.6231], ["Nb", 0.9482, 0.3599, 0.1379], ["Nb", 0.8228, 0.9128, 0.0579], ["O", 0.5724, 0.2096, 0.9518], ["O", 0.5445, 0.6409, 0.8186], ["O", 0.0051, 0.69, 0.9578], ["O", 0.8506, 0.912, 0.667], ["O", 0.2627, 0.3481, 0.784], ["O", 0.4675, 0.07, 0.6801], ["O", 0.3493, 0.203, 0.9964], ["O", 0.5256, 0.362, 0.1181], ["O", 0.6818, 0.1966, 0.1861], ["O", 0.7585, 0.0532, 0.9664], ["Nb", 0.7895, 0.2619, 0.6506], ["Nb", 0.0743, 0.1224, 0.7058], ["O", 0.8614, 0.8521, 0.2035], ["O", 0.451, 0.2784, 0.6212], ["Nb", 0.2456, 0.5265, 0.2313], ["O", 0.0602, 0.4871, 0.4905], ["O", 0.3453, 0.9252, 0.1349], ["O", 0.4934, 0.0619, 0.0989], ["O", 0.7494, 0.7617, 0.0185], ["O", 0.5632, 0.7744, 0.6068], ["O", 0.1901, 0.6349, 0.1208], ["O", 0.5004, 0.4104, 0.8605], ["O", 0.9459, 0.1889, 0.6473], ["O", 0.0957, 0.4642, 0.177], ["O", 0.1746, 0.9957, 0.7675], ["O", 0.0941, 0.7296, 0.5352], ["O", 0.7128, 0.5457, 0.8954], ["O", 0.9045, 0.2185, 0.062], ["O", 0.8954, 0.8142, 0.4476], ["O", 0.9662, 0.3514, 0.303], ["O", 0.8597, 0.8806, 0.8994], ["Nb", 0.8075, 0.9904, 0.8], ["Nb", 0.9123, 0.4377, 0.4306], ["O", 0.4985, 0.6387, 0.4165], ["O", 0.3067, 0.3812, 0.2581], ["O", 0.9329, 0.4778, 0.0384], ["O", 0.3262, 0.6671, 0.5846], ["Nb", 0.5461, 0.927, 0.67], ["O", 0.1592, 0.0715, 0.0362], ["Nb", 0.0371, 0.5972, 0.0832], ["Nb", 0.632, 0.6738, 0.9634], ["O", 0.6212, 0.5046, 0.2769], ["Nb", 0.9814, 0.8454, 0.586], ["O", 0.2215, 0.7634, 0.8587], ["O", 0.5218, 0.3024, 0.3375], ["O", 0.6477, 0.9342, 0.791], ["O", 0.7602, 0.3577, 0.3818], ["Nb", 0.6054, 0.4902, 0.7836], ["O", 0.281, 0.2701, 0.4572], ["O", 0.2817, 0.4597, 0.5789], ["O", 0.3564, 0.9833, 0.928], ["Nb", 0.4547, 0.3253, 0.9891], ["O", 0.0998, 0.2151, 0.8469]]}, "run_times": ["r²SCAN and HSE06 on the channel's crystal in our DFT code (8 atoms): 8 s on 16 vCPUs (Intel Xeon).", "melt and quench of the insulator on the channel with PET-MAD, 10 runs (271 atoms): 663 to 1,273 s each on 16 vCPUs (AMD EPYC, Intel Xeon).", "r²SCAN relaxation of the stack in our DFT code, 10 runs (367 atoms): 228 to 812 s each on 16 vCPUs (AMD EPYC).", "melt, quench and vibrations of the glass with PET-MAD, on its energy's gradient, 6 runs (98 atoms): 4,310 to 4,607 s each on 4 vCPUs (AMD EPYC).", "r²SCAN relaxation of the glass in our DFT code, 6 runs (98 atoms): 197 to 496 s each on 16 vCPUs (AMD EPYC, Intel Xeon).", "levels of the glass in our DFT code, once with HSE06 and twice with dielectric-dependent PBE0, 6 runs (98 atoms): 250 to 551 s each on 16 vCPUs (AMD EPYC, Intel Xeon)."]}